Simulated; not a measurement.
{"formula": "AuSn5Sb4", "space_group": "I4/mmm", "property": "relaxed structure and formation energy", "method": {"name": "r²SCAN+rVV10", "program": "dft"}, "notes": ["A learned potential took the relaxation's first steps, and DFT finished it. No distortion of lower symmetry was looked for, except any that an order of spins or orbitals brings, so the crystal may be unstable against one.", "The values with spin–orbit coupling rest on a further run, with no atom moved. All the others leave it out.", "The hull is built from a list of measured and predicted phases of these elements, in the same method. Most of those were relaxed by a learned potential and then loosely by DFT, which in a few left the potential's cell as it was.", "In our tests the cohesive energies of 22 transition metals missed by 0.4 eV per atom on average, and a compound carries its elements' errors in proportion.", "The states at the Fermi level are averaged over about 0.1 eV.", "A label such as Sn1 counts that element's sites, in the structure's order.", "The formation energy is relative to fcc Au, grey Sn and rhombohedral Sb.", "Our list of phases has no other structure of this formula, so none was compared."], "values": {"formation_energy_eV_per_atom": 0.005, "energy_above_hull_meV_per_atom": 49, "cohesive_energy_eV_per_atom": 3.23, "band_gap_eV": 0.0, "states_at_fermi_level_per_eV_per_atom": 0.46, "unenhanced_sommerfeld_coefficient_mJ_per_K2_per_mol_of_atoms": 1.08, "density_g_per_cm3": 7.78, "volume_Å3_per_atom": 27.26, "magnetic_order": "none", "formation_energy_with_spin_orbit_eV_per_atom": 0.008, "band_gap_with_spin_orbit_eV": 0.0, "states_at_fermi_level_with_spin_orbit_per_eV_per_atom": 0.46, "dimensions_of_bonding": 3, "is_polar": false, "nearest_neighbours_Å": {"Au–Sn": 2.78, "Sn–Sb": 3.01}, "neighbours": {"Au": "6 Sn (2 at 2.78 and 4 at 3.01 Å) [octahedron]", "Sn1": "4 Au at 3.01 Å and 2 Sb at 3.07 Å", "Sn2": "1 Au at 2.78 Å and 5 Sb (4 at 3.02 and 1 at 3.16 Å)", "Sn3": "6 Sb (4 at 3.01, 1 at 3.02 and 1 at 3.05 Å) [octahedron]", "Sb1": "6 Sn (4 at 3.01, 1 at 3.05 and 1 at 3.16 Å) [octahedron]", "Sb2": "6 Sn (5 at 3.02 and 1 at 3.07 Å) [octahedron, angles 85 to 95°]"}, "lowest_mixture_of_other_formulas": [{"formula": "SnSb", "space_group": "C2/m", "share_of_atoms": 0.6, "formation_energy_eV_per_atom": -0.014, "structure_is_by_analogy": true}, {"formula": "AuSnSb", "space_group": "Pbca", "share_of_atoms": 0.3, "formation_energy_eV_per_atom": -0.118, "structure_is_by_analogy": true}, {"formula": "Sn", "share_of_atoms": 0.1}], "energy_above_that_mixture_meV_per_atom": 49}, "structure": {"cell": {"a": 4.25, "c": 30.188}, "sites": [["Au", "2a", 0, 0, 0], ["Sn", "2b", 0, 0, 0.5], ["Sn", "4e", 0, 0, 0.0922], ["Sn", "4e", 0, 0, 0.2981], ["Sb", "4e", 0, 0, 0.1969], ["Sb", "4e", 0, 0, 0.3983]], "relaxed_in": "r²SCAN+rVV10", "before_relaxation": {"source": "a calculated one from the Alexandria database", "space_group": "I4/mmm", "cell": {"a": 4.32, "c": 30.396}, "sites": [["Au", "2a", 0, 0, 0], ["Sn", "2b", 0, 0, 0.5], ["Sn", "4e", 0, 0, 0.0929], ["Sn", "4e", 0, 0, 0.2978], ["Sb", "4e", 0, 0, 0.1969], ["Sb", "4e", 0, 0, 0.3987]]}}, "notes_on_the_results": {"notes": ["The relaxed crystal is itself among the listed phases, one from Alexandria.", "No lower state came from starting with parallel or opposed spins."], "on_the_method": {"known_error": "On compounds with a large volume per atom in our tests, it missed measured formation enthalpies by 0.06 eV per atom and volumes by 1.7% on average. Its competing phases and elements may have used any of our builds. Put on one zero, their energies agreed within 0.13 meV per atom in nine of ten, but about one magnetic run in fifty ended in another state."}}, "run_times": {"relaxation_and_ground_state": ["The learned potential PET-MAD, first guess at the structure, which DFT may not use (10 atoms): 16 s on 4 vCPUs (AMD EPYC).", "r²SCAN+rVV10 single point, 8 runs (10 atoms): from 13 s (49 k-points, spin-polarised) to 53 s (128 k-points, spin-polarised, light settings) on 4 vCPUs (Intel Xeon), summing to 4.7 min.", "r²SCAN+rVV10 single point, 2 runs (20 atoms, 64 k-points, spin-polarised, light settings): 9 to 26 s each on 16 vCPUs.", "r²SCAN+rVV10 relaxation, 2 runs (10 atoms, 5 steps): 7 s (144 k-points) and 11 s (324 k-points) on 16 vCPUs (AMD EPYC).", "r²SCAN+rVV10 single point with band energies (10 atoms, 243 k-points, bands at 106 k-points): 12 s on 16 vCPUs (AMD EPYC).", "r²SCAN+rVV10 single point with density of states (10 atoms, 81 k-points, 648-point k-mesh for the density of states): 9 s on 16 vCPUs (AMD EPYC).", "r²SCAN+rVV10+SOC single point with density of states (10 atoms, 81 k-points, 648-point k-mesh for the density of states): 20 s on 16 vCPUs (AMD EPYC).", "Together these used 45 vCPU-minutes."]}}